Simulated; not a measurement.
{"series": "Responses to fields and strains: AlN with 2 Ca on cation sites and 1 X on cation sites, in a cell of 48 formula units, stress-free", "what_changes": "the element X", "about": "These values are gathered from the members' own records, and the series may have further members that aren't given here. A pair of members is compared in the methods that have both. The methods disagree on it if two put it in opposite orders, each by more than any stated margin, and it's otherwise too close to tell if one is within that margin. Signs are counted likewise. A percentage is null where the mean size is within the margin. Agreement between methods doesn't show that they're right.", "quantities": [{"quantity": "the wurtzite phase's static permittivity along c", "methods_and_checks": ["DFT, for one domain at 0 K, from structures that the learned potential PET-MAD proposed. Each functional has its own relaxations. Against measurements, the static permittivity of stress-free cells in r²SCAN+rVV10 had errors of −35 to +15% (9 values) in AlN and its alloys."], "members": [{"member": "Ta", "r²SCAN+rVV10": 9.81, "r²SCAN": 9.83, "PBEsol": 10.52, "LDA": 10.26, "HSE06": 9.79}, {"member": "V", "r²SCAN+rVV10": 10.0, "r²SCAN": 10.02, "PBEsol": 10.76, "LDA": 10.49, "HSE06": 9.94}], "agreement": {"margin": 0.05, "all methods": {"on_each_member's_sign": {"agree": 2, "disagree": 0}, "on_each_pair's_order": {"agree": 1, "disagree": 0}}, "r²SCAN against r²SCAN+rVV10": {"on_each_member's_sign": {"agree": 2, "disagree": 0}, "on_each_pair's_order": {"agree": 1, "disagree": 0}, "mean_difference": 0.02, "mean_absolute_difference_as_percent_of_the_mean_size": 0.2, "mean_absolute_difference_in_changes_between_members_as_percent_of_their_mean_size": 0.0}, "PBEsol against r²SCAN+rVV10": {"on_each_member's_sign": {"agree": 2, "disagree": 0}, "on_each_pair's_order": {"agree": 1, "disagree": 0}, "mean_difference": 0.735, "mean_absolute_difference_as_percent_of_the_mean_size": 7.4, "mean_absolute_difference_in_changes_between_members_as_percent_of_their_mean_size": 26.3}, "LDA against r²SCAN+rVV10": {"on_each_member's_sign": {"agree": 2, "disagree": 0}, "on_each_pair's_order": {"agree": 1, "disagree": 0}, "mean_difference": 0.47, "mean_absolute_difference_as_percent_of_the_mean_size": 4.7, "mean_absolute_difference_in_changes_between_members_as_percent_of_their_mean_size": 21.1}, "HSE06 against r²SCAN+rVV10": {"on_each_member's_sign": {"agree": 2, "disagree": 0}, "on_each_pair's_order": {"agree": 1, "disagree": 0}, "mean_difference": -0.04, "mean_absolute_difference_as_percent_of_the_mean_size": 0.4, "mean_absolute_difference_in_changes_between_members_as_percent_of_their_mean_size": 21.1}}}, {"quantity": "the wurtzite phase's e33, in C/m²", "methods_and_checks": ["DFT, for one domain at 0 K, from structures that the learned potential PET-MAD proposed. Each functional has its own relaxations. Against measurements, the constants e of stress-free cells in r²SCAN+rVV10 had errors of −13 to +24% (14 values) in AlN and its alloys."], "members": [{"member": "Ta", "r²SCAN+rVV10": 1.6, "r²SCAN": 1.55, "PBEsol": 1.68, "LDA": 1.76, "HSE06": 1.62}, {"member": "V", "r²SCAN+rVV10": 1.54, "r²SCAN": 1.49, "PBEsol": 1.62, "LDA": 1.69, "HSE06": 1.55}], "agreement": {"margin": 0.015, "all methods": {"on_each_member's_sign": {"agree": 2, "disagree": 0}, "on_each_pair's_order": {"agree": 1, "disagree": 0}}, "r²SCAN against r²SCAN+rVV10": {"on_each_member's_sign": {"agree": 2, "disagree": 0}, "on_each_pair's_order": {"agree": 1, "disagree": 0}, "mean_difference": -0.05, "mean_absolute_difference_as_percent_of_the_mean_size": 3.2, "mean_absolute_difference_in_changes_between_members_as_percent_of_their_mean_size": 0.0}, "PBEsol against r²SCAN+rVV10": {"on_each_member's_sign": {"agree": 2, "disagree": 0}, "on_each_pair's_order": {"agree": 1, "disagree": 0}, "mean_difference": 0.08, "mean_absolute_difference_as_percent_of_the_mean_size": 5.1, "mean_absolute_difference_in_changes_between_members_as_percent_of_their_mean_size": 0.0}, "LDA against r²SCAN+rVV10": {"on_each_member's_sign": {"agree": 2, "disagree": 0}, "on_each_pair's_order": {"agree": 1, "disagree": 0}, "mean_difference": 0.155, "mean_absolute_difference_as_percent_of_the_mean_size": 9.9, "mean_absolute_difference_in_changes_between_members_as_percent_of_their_mean_size": 16.7}, "HSE06 against r²SCAN+rVV10": {"on_each_member's_sign": {"agree": 2, "disagree": 0}, "on_each_pair's_order": {"agree": 1, "disagree": 0}, "mean_difference": 0.015, "mean_absolute_difference_as_percent_of_the_mean_size": 1.0, "mean_absolute_difference_in_changes_between_members_as_percent_of_their_mean_size": 16.7}}}, {"quantity": "the wurtzite phase's d33 with its plane clamped, in pm/V", "methods_and_checks": ["DFT, for one domain at 0 K, from structures that the learned potential PET-MAD proposed. Each functional has its own relaxations. Against measurements, the constants d of stress-free cells in r²SCAN+rVV10 had errors of −22 to +28% (9 values) in AlN and its alloys."], "members": [{"member": "Ta", "r²SCAN+rVV10": 4.73, "r²SCAN": 4.58, "PBEsol": 5.41, "LDA": 5.41, "HSE06": 4.83}, {"member": "V", "r²SCAN+rVV10": 4.48, "r²SCAN": 4.34, "PBEsol": 5.15, "LDA": 5.13, "HSE06": 4.52}], "agreement": {"margin": 0.05, "all methods": {"on_each_member's_sign": {"agree": 2, "disagree": 0}, "on_each_pair's_order": {"agree": 1, "disagree": 0}}, "r²SCAN against r²SCAN+rVV10": {"on_each_member's_sign": {"agree": 2, "disagree": 0}, "on_each_pair's_order": {"agree": 1, "disagree": 0}, "mean_difference": -0.145, "mean_absolute_difference_as_percent_of_the_mean_size": 3.1, "mean_absolute_difference_in_changes_between_members_as_percent_of_their_mean_size": 4.0}, "PBEsol against r²SCAN+rVV10": {"on_each_member's_sign": {"agree": 2, "disagree": 0}, "on_each_pair's_order": {"agree": 1, "disagree": 0}, "mean_difference": 0.675, "mean_absolute_difference_as_percent_of_the_mean_size": 14.7, "mean_absolute_difference_in_changes_between_members_as_percent_of_their_mean_size": 4.0}, "LDA against r²SCAN+rVV10": {"on_each_member's_sign": {"agree": 2, "disagree": 0}, "on_each_pair's_order": {"agree": 1, "disagree": 0}, "mean_difference": 0.665, "mean_absolute_difference_as_percent_of_the_mean_size": 14.4, "mean_absolute_difference_in_changes_between_members_as_percent_of_their_mean_size": 12.0}, "HSE06 against r²SCAN+rVV10": {"on_each_member's_sign": {"agree": 2, "disagree": 0}, "on_each_pair's_order": {"agree": 1, "disagree": 0}, "mean_difference": 0.07, "mean_absolute_difference_as_percent_of_the_mean_size": 1.5, "mean_absolute_difference_in_changes_between_members_as_percent_of_their_mean_size": 24.0}}}, {"quantity": "the wurtzite phase's thickness coupling kt², in %", "methods_and_checks": ["DFT, for one domain at 0 K, from structures that the learned potential PET-MAD proposed. Each functional has its own relaxations. Against measurements, the coupling of stress-free cells in r²SCAN+rVV10 had errors of −4 to +94% (7 values) in AlN and its alloys."], "members": [{"member": "Ta", "r²SCAN+rVV10": 8.0, "r²SCAN": 7.6, "PBEsol": 8.9, "LDA": 9.5, "HSE06": 8.3}, {"member": "V", "r²SCAN+rVV10": 7.2, "r²SCAN": 6.8, "PBEsol": 8.1, "LDA": 8.6, "HSE06": 7.4}], "agreement": {"margin": 0.15, "all methods": {"on_each_member's_sign": {"agree": 2, "disagree": 0}, "on_each_pair's_order": {"agree": 1, "disagree": 0}}, "r²SCAN against r²SCAN+rVV10": {"on_each_member's_sign": {"agree": 2, "disagree": 0}, "on_each_pair's_order": {"agree": 1, "disagree": 0}, "mean_difference": -0.4, "mean_absolute_difference_as_percent_of_the_mean_size": 5.3, "mean_absolute_difference_in_changes_between_members_as_percent_of_their_mean_size": 0.0}, "PBEsol against r²SCAN+rVV10": {"on_each_member's_sign": {"agree": 2, "disagree": 0}, "on_each_pair's_order": {"agree": 1, "disagree": 0}, "mean_difference": 0.9, "mean_absolute_difference_as_percent_of_the_mean_size": 11.8, "mean_absolute_difference_in_changes_between_members_as_percent_of_their_mean_size": 0.0}, "LDA against r²SCAN+rVV10": {"on_each_member's_sign": {"agree": 2, "disagree": 0}, "on_each_pair's_order": {"agree": 1, "disagree": 0}, "mean_difference": 1.45, "mean_absolute_difference_as_percent_of_the_mean_size": 19.1, "mean_absolute_difference_in_changes_between_members_as_percent_of_their_mean_size": 12.5}, "HSE06 against r²SCAN+rVV10": {"on_each_member's_sign": {"agree": 2, "disagree": 0}, "on_each_pair's_order": {"agree": 1, "disagree": 0}, "mean_difference": 0.25, "mean_absolute_difference_as_percent_of_the_mean_size": 3.3, "mean_absolute_difference_in_changes_between_members_as_percent_of_their_mean_size": 12.5}}}, {"quantity": "the wurtzite phase's C33, in GPa", "methods_and_checks": ["DFT, for one domain at 0 K, from structures that the learned potential PET-MAD proposed. Each functional has its own relaxations. Against measurements, the stiffness of stress-free cells in r²SCAN+rVV10 had errors of −16 to +14% (19 values) in AlN and its alloys."], "members": [{"member": "Ta", "r²SCAN+rVV10": 339.0, "r²SCAN": 339.0, "PBEsol": 311.0, "LDA": 325.0, "HSE06": 336.0}, {"member": "V", "r²SCAN+rVV10": 344.0, "r²SCAN": 344.0, "PBEsol": 316.0, "LDA": 330.0, "HSE06": 342.0}], "agreement": {"margin": 1.5, "all methods": {"on_each_member's_sign": {"agree": 2, "disagree": 0}, "on_each_pair's_order": {"agree": 1, "disagree": 0}}, "r²SCAN against r²SCAN+rVV10": {"on_each_member's_sign": {"agree": 2, "disagree": 0}, "on_each_pair's_order": {"agree": 1, "disagree": 0}, "mean_difference": 0.0, "mean_absolute_difference_as_percent_of_the_mean_size": 0.0, "mean_absolute_difference_in_changes_between_members_as_percent_of_their_mean_size": 0.0}, "PBEsol against r²SCAN+rVV10": {"on_each_member's_sign": {"agree": 2, "disagree": 0}, "on_each_pair's_order": {"agree": 1, "disagree": 0}, "mean_difference": -28.0, "mean_absolute_difference_as_percent_of_the_mean_size": 8.2, "mean_absolute_difference_in_changes_between_members_as_percent_of_their_mean_size": 0.0}, "LDA against r²SCAN+rVV10": {"on_each_member's_sign": {"agree": 2, "disagree": 0}, "on_each_pair's_order": {"agree": 1, "disagree": 0}, "mean_difference": -14.0, "mean_absolute_difference_as_percent_of_the_mean_size": 4.1, "mean_absolute_difference_in_changes_between_members_as_percent_of_their_mean_size": 0.0}, "HSE06 against r²SCAN+rVV10": {"on_each_member's_sign": {"agree": 2, "disagree": 0}, "on_each_pair's_order": {"agree": 1, "disagree": 0}, "mean_difference": -2.5, "mean_absolute_difference_as_percent_of_the_mean_size": 0.7, "mean_absolute_difference_in_changes_between_members_as_percent_of_their_mean_size": 20.0}}}]}